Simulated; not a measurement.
{"formula": "NbSbF10", "space_group": "P-1", "property": "lattice thermal conductivity", "of": {"temperature_K": 300}, "method": {"name": "the phonons' Boltzmann equation with three-phonon, four-phonon and isotope scattering, and wave-like tunnelling between branches, on forces from r²SCAN+rVV10", "program": "The DFT code, phono3py 4.13 and FourPhonon 1.3, with our own scripts for the force constants", "known_error": "In our tests near 300 K, some in PBEsol, crystals that were too anharmonic for this method or had imaginary modes came out at 0.3 to 4 times the measured value."}, "notes": ["An element's sites are numbered in the order in which the structure lists them.", "Wavevectors q are in the reciprocal axes of the conventional cell.", "The values leave out spin–orbit coupling.", "The remaining notes are on the crystal's structure and ground state.", "The gap of a halide in r²SCAN+rVV10 is typically 25 to 35% too narrow, by our tests."], "caution": "Some of these results are doubtful; see the notes after them.", "values": {"conductivity_W_per_m_K": null}, "structure": {"cell": {"a": 5.526, "b": 7.083, "c": 9.166, "alpha": 87.47, "beta": 74.67, "gamma": 79.65}, "sites": [["Nb", "2i", 0.1697, 0.3588, 0.2123], ["Sb", "2i", 0.4712, 0.2316, 0.6876], ["F", "2i", 0.0309, 0.1828, 0.1393], ["F", "2i", 0.0438, 0.3344, 0.417], ["F", "2i", 0.2099, 0.4644, 0.7411], ["F", "2i", 0.2139, 0.0956, 0.6862], ["F", "2i", 0.2018, 0.5356, 0.0567], ["F", "2i", 0.2581, 0.9749, 0.3565], ["F", "2i", 0.2931, 0.5946, 0.3039], ["F", "2i", 0.435, 0.1971, 0.8955], ["F", "2i", 0.4837, 0.7017, 0.5155], ["F", "2i", 0.499, 0.7568, 0.8206]], "relaxed_in": "r²SCAN+rVV10", "starting_structure": "a calculated one from the Open Quantum Materials Database"}, "ground_state": {"method": "r²SCAN+rVV10", "program": "dft", "energy_above_hull_meV_per_atom": 0, "magnetic_order": "none"}, "notes_on_the_results": {"notes": ["The conductivity isn't settled, since at 300 K the calculated widths of its phonons are on average 12.2% of their frequencies, and we trust this perturbation theory only up to 8%. Without four-phonon scattering, whose calculated rates are unsure once they are so high, the mean width would be 5.5%. The fitted force constants give no imaginary phonon.", "Much of the heat would pass by tunnelling between modes, which this method overestimates in a crystal of weakly bound layers, chains or molecules. The solution itself came to 0.57 W/(m K), as a mean over directions. That and the figures below may be far off, and count as no values. In our tests, crystals that were too anharmonic mostly came out at 0.4 to 0.9 times their measured conductivities, but CuI at 4 times. The force constants were fitted to the forces in 142 randomly displaced supercells, with Born charges found by perturbation theory with r²SCAN.", "By direction, the solution came to 0.67 W/(m K) along a, 0.52 along b and 0.54 along c. The lowest isn't settled, since much of it is tunnelling between modes, which this method overestimates across weakly bound layers or chains. The middle principal value, 0.53, may be too high, since 70% of it is tunnelling between modes, which this method overestimates across weakly bound chains or molecules.", "The heat capacity is 2.34 MJ/(m³ K). In displacements as large as classical thermal motion's, the cubic forces are 17% of the harmonic ones. The strongest bonds set that figure, which says little of a loosely held atom. Over all the modes, most of which carry little heat, the phonons' widths are on average 12.2% of their frequencies, and would be 5.5% without four-phonon scattering. Four-phonon collisions make 41% of the scattering of those that carry the heat.", "Half of the heat is carried by phonons below 32 cm⁻¹, and nine tenths below 292, in a spectrum that reaches 777 and whose widest gap runs from 327 to 487. Half is carried by free paths of over 1.8 nm, in modes that hold 1.2% of the heat capacity. Half is carried by phonons that are faster than 1.4 km/s, and half by those that live longer than 1.3 ps. These medians follow whichever modes still carry the heat, so more scattering can raise them.", "By frequency, in steps of 100 cm⁻¹ from zero, the shares of the heat are 72, 10, 9, 0, 1, 2, 1 and 5%. By branch, counted from the lowest at each wavevector, the first 6 carry 20, 24, 16, 3, 2 and 2%, and the other 66 together 34%.", "These are the 8 modes with the largest shares of the heat on this mesh of 245 wavevectors, each with its number of equivalent wavevectors, its frequency, speed and lifetime, and their joint share: branch 2 at q = (0, 0, 1/5), ×2, 13 cm⁻¹, 2.0 km/s, 6.5 ps, 2.4%; branch 2 at q = (0, 1/7, 0), ×2, 11 cm⁻¹, 1.6 km/s, 11 ps, 2.3%; branch 3 at q = (1/7, 0, 0), ×2, 26 cm⁻¹, 2.6 km/s, 3.0 ps, 2.3%; branch 3 at q = (0, 1/7, 0), ×2, 16 cm⁻¹, 2.3 km/s, 5.3 ps, 2.3%; branch 1 at q = (1/7, 0, 0), ×2, 14 cm⁻¹, 1.7 km/s, 6.0 ps, 2.0%; branch 1 at q = (0, 0, 1/5), ×2, 10 cm⁻¹, 1.4 km/s, 11 ps, 1.9%; branch 3 at q = (1/7, 1/7, 0), ×2, 29 cm⁻¹, 2.5 km/s, 2.4 ps, 1.5%; branch 3 at q = (0, 0, 1/5), ×2, 18 cm⁻¹, 2.4 km/s, 2.5 ps, 1.4%. The modes nearest Γ also stand for the longer waves that the mesh misses, so their shares, and those of the lowest frequencies, depend on the mesh. The four-phonon rates are sampled at random, so the lifetime and share of a mode that is scattered mostly that way can be far off.", "It would be 34% higher without four-phonon scattering, the same with one isotope of each element, and the same by relaxation times, which treat every collision as resisting the flow. Tunnelling between modes gives 67% of it, or 0.38 W/(m K), which is left out of the shares of the heat above. Our own correction for the longest sound waves, which phono3py's mesh samples poorly, gives 4% of the conductivity. In grains of 100 nm, whose walls scatter every phonon, it is 0.56 W/(m K), or 98% as much. That includes 0.38 W/(m K) of tunnelling, which was calculated again with the walls' scattering added to the modes' widths. Of the heat in those grains, tunnelling aside, half is carried below 34 cm⁻¹ and nine tenths below 296, and the lowest three branches carry 58%. Tunnelling isn't calculated again for the mean values without four-phonon scattering and with one isotope of each element, but is held at 0.38 W/(m K).", "By the fitted force constants, the lowest optical mode at Γ is 37 cm⁻¹, with 74% of its kinetic energy on F (21% on F4 and 15% on F8) and 21% on Sb; and the lowest mode of the waves that double the cell, at q = (0, 1/2, 0), is 22 cm⁻¹, moving the atoms mostly along c, with 47% of its kinetic energy on F, 31% on Nb and 23% on Sb. Under 40 cm⁻¹ the fit can be off by tens of cm⁻¹, and can hide a weak instability. A mode can be low because its atoms are heavy, so these shares needn't show which atom is held most loosely.", "At 300 K its phonons are strongly damped. Heat then also shifts their frequencies, which is left out, and can change the value by a third or more.", "A separate calculation of its harmonic spectrum, by frozen waves, found no imaginary mode at its own wavevectors."]}, "run_times": {"this_property": ["Drawing of randomly displaced supercells: 5 s on 4 vCPUs (Intel Xeon).", "r²SCAN+rVV10 single point, 144 runs: from 9 s (96 atoms, 2 k-points) to 65 s (120 atoms, 6 k-points) on 16 vCPUs, summing to 53 min.", "r²SCAN+rVV10 single point, 2 runs (72 atoms, 2 k-points): 25 s each on 4 vCPUs (Intel Xeon).", "r²SCAN DFPT permittivity and Born charges with their ground state (24 atoms, 32 k-points, further k-points of its own for the field's response): 29 s on 16 vCPUs (Intel Xeon).", "phono3py and FourPhonon, phonon Boltzmann transport with three-phonon scattering and randomly sampled four-phonon processes, after a fit of force constants to given forces (24 atoms, 245 three-phonon q-points): 20 min on 16 vCPUs (AMD EPYC).", "Together these used 20 vCPU-hours."]}}